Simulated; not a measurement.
{"formula": "BaBe2Si2O7", "space_group": "Pnma", "property": "phonon spectrum", "method": {"name": "harmonic phonons by finite displacements in r²SCAN", "program": "The DFT code for the forces and phonopy 4.13 for the interpolation, with our own scripts for the force constants and sums", "known_error": "In our tests of r²SCAN on insulators without moments, the highest optical frequency at Γ, without any longitudinal shift, was typically 1.3% from the measured one (91 crystals) and the entropy at 298 K 1.2% (62), with nine in ten within about 6 and 4%, but one soft polar mode was 30% too low."}, "notes": ["The force constants are from frozen waves at 8 distinct wavevectors, on a superlattice that is at least 9 Å across.", "The LO–TO splitting is from Born charges and ε∞ found by perturbation theory with r²SCAN.", "The optical frequencies at Γ are without the shift of the longitudinal modes.", "On a superlattice under 10 Å across the displacements may be off by 5% or more, since it has few of the long waves on which they rest.", "The sums over the modes are given whether or not the crystal survives to each temperature, and leave out anharmonicity and thermal expansion.", "An instability between the calculated wavevectors could be missed, as could a weak one to a uniform strain.", "The Debye temperature is that of a Debye spectrum with the same mean frequency, and can lie far from the usual one, which rests on the sound waves.", "The dispersion's lines are in the reciprocal axes of the conventional cell, and run from Γ up to the wave that doubles the primitive cell. A point with * is interpolated, which is least sure for the lowest branches, and can make a real mode imaginary. At ζ = 0 the longitudinal modes have their shift for that direction. On a superlattice under 10 Å across, a low mode with * can be off by half or more, as one was in our test of HfVGe. Only the lowest and the highest modes are listed, and … stands for the rest.", "Wavevectors q are in the reciprocal axes of the conventional cell.", "The remaining notes are on the crystal's structure and ground state.", "The gap in r²SCAN is typically 20 to 30% too narrow, by our tests."], "structure": {"cell": {"a": 9.812, "b": 11.677, "c": 4.676}, "sites": [["Ba", "4c", 0.1517, 0.25, 0.2492], ["Be", "8d", 0.1627, 0.0007, 0.7013], ["Si", "8d", 0.0884, 0.6217, 0.199], ["O", "4c", 0.3548, 0.25, 0.7937], ["O", "8d", 0.0702, 0.1143, 0.7172], ["O", "8d", 0.108, 0.6126, 0.857], ["O", "8d", 0.1878, 0.5292, 0.3571]], "relaxed_in": "r²SCAN", "starting_structure": "a measured one from the Crystallography Open Database"}, "values": {"has_imaginary_modes": false, "highest_frequency_cm-1": 1124, "optical_frequencies_at_gamma_cm-1": [62, 68, 72, 73, 77, 82, 93, 93, 101, 105, 105, 110, 111, 117, 122, 134, 142, 147, 150, 162, 165, 172, 179, 189, 199, 200, 209, 209, 217, 228, 234, 234, 245, 261, 276, 284, 291, 291, 293, 298, 318, 320, 322, 328, 337, 342, 348, 358, 361, 361, 380, 382, 382, 384, 385, 408, 411, 417, 424, 424, 424, 440, 445, 454, 458, 462, 469, 469, 479, 480, 510, 522, 524, 525, 537, 548, 548, 548, 551, 557, 567, 574, 588, 616, 627, 635, 636, 639, 640, 665, 674, 686, 693, 706, 710, 718, 721, 724, 731, 743, 749, 755, 761, 762, 773, 779, 787, 801, 802, 811, 811, 817, 847, 891, 893, 901, 928, 937, 939, 942, 943, 956, 958, 959, 962, 966, 966, 975, 975, 981, 986, 991, 991, 1000, 1003, 1009, 1017, 1021, 1056, 1082, 1111], "highest_longitudinal_frequency_at_gamma_cm-1": 1124, "frequencies_at_zone_boundary_cm-1": {"q = (0, 1/2, 0)": [51, 51, 53, 53, 69, 69, 77, 77, 79, 79, 96, 96, 106, 106, 110, 110, 116, 116, 140, 140, 160, 160, 165, 165, 178, 178, 198, 198, 199, 199, 203, 203, 225, 225, 256, 256, 257, 257, 284, 284, 291, 291, 315, 315, 316, 316, 342, 342, 361, 361, 361, 361, 365, 365, 368, 368, 384, 384, 413, 413, 416, 416, 426, 426, 455, 455, 457, 457, 466, 466, 473, 473, 500, 500, 529, 529, 534, 534, 541, 541, 545, 545, 572, 572, 575, 575, 622, 622, 635, 635, 639, 639, 670, 670, 688, 688, 712, 712, 726, 726, 728, 728, 742, 742, 755, 755, 778, 778, 791, 791, 796, 796, 808, 808, 831, 831, 893, 893, 939, 939, 940, 940, 942, 942, 960, 960, 963, 963, 967, 967, 983, 983, 987, 987, 1003, 1003, 1006, 1006, 1010, 1010, 1060, 1060, 1099, 1099], "q = (1/2, 0, 0)": [57, 57, 61, 61, 73, 73, 84, 84, 88, 88, 95, 95, 101, 101, 110, 110, 128, 128, 156, 156, 158, 158, 176, 176, 177, 177, 181, 181, 188, 188, 190, 190, 235, 235, 261, 261, 262, 262, 269, 269, 295, 295, 307, 307, 320, 320, 328, 328, 343, 343, 363, 363, 366, 366, 383, 383, 394, 394, 404, 404, 409, 409, 435, 435, 447, 447, 455, 455, 460, 460, 492, 492, 501, 501, 516, 516, 538, 538, 547, 547, 548, 548, 578, 578, 587, 587, 600, 600, 637, 637, 640, 640, 678, 678, 681, 681, 715, 715, 728, 728, 739, 739, 743, 743, 759, 759, 775, 775, 800, 800, 803, 803, 810, 810, 829, 829, 897, 897, 907, 907, 940, 940, 943, 943, 958, 958, 959, 959, 968, 968, 976, 976, 984, 984, 989, 989, 996, 996, 1031, 1031, 1063, 1063, 1109, 1109], "q = (1/2, 1/2, 0)": [65, 65, 65, 65, 72, 72, 72, 72, 92, 92, 92, 92, 114, 114, 114, 114, 127, 127, 127, 127, 166, 166, 166, 166, 177, 177, 177, 177, 210, 210, 210, 210, 235, 235, 235, 235, 262, 262, 262, 262, 309, 309, 309, 309, 321, 321, 321, 321, 348, 348, 348, 348, 380, 380, 380, 380, 404, 404, 404, 404, 420, 420, 420, 420, 445, 445, 445, 445, 482, 482, 482, 482, 510, 510, 510, 510, 541, 541, 541, 541, 562, 562, 562, 562, 592, 592, 592, 592, 638, 638, 638, 638, 678, 678, 678, 678, 724, 724, 724, 724, 742, 742, 742, 742, 763, 763, 763, 763, 803, 803, 803, 803, 813, 813, 813, 813, 909, 909, 909, 909, 942, 942, 942, 942, 961, 961, 961, 961, 973, 973, 973, 973, 986, 986, 986, 986, 1010, 1010, 1010, 1010, 1088, 1088, 1088, 1088], "q = (0, 1/2, 1/2)": [66, 66, 67, 67, 78, 78, 81, 81, 87, 87, 108, 108, 139, 139, 140, 140, 147, 147, 162, 162, 170, 170, 170, 170, 197, 197, 206, 206, 223, 223, 237, 237, 245, 245, 256, 256, 268, 268, 276, 276, 303, 303, 308, 308, 319, 319, 335, 335, 348, 348, 358, 358, 359, 359, 365, 365, 386, 386, 387, 387, 417, 417, 430, 430, 433, 433, 446, 446, 449, 449, 468, 468, 468, 468, 488, 488, 511, 511, 518, 518, 538, 538, 543, 543, 584, 584, 594, 594, 636, 636, 662, 662, 682, 682, 695, 695, 700, 700, 713, 713, 738, 738, 769, 769, 776, 776, 784, 784, 806, 806, 819, 819, 838, 838, 843, 843, 889, 889, 891, 891, 942, 942, 949, 949, 964, 964, 972, 972, 986, 986, 990, 990, 994, 994, 995, 995, 1030, 1030, 1042, 1042, 1054, 1054, 1063, 1063], "q = (0, 0, 1/2)": [66, 66, 68, 68, 78, 78, 78, 78, 88, 88, 108, 108, 129, 129, 133, 133, 160, 160, 162, 162, 173, 173, 185, 185, 197, 197, 203, 203, 208, 208, 235, 235, 235, 235, 264, 264, 272, 272, 283, 283, 312, 312, 313, 313, 320, 320, 328, 328, 338, 338, 347, 347, 350, 350, 377, 377, 387, 387, 393, 393, 401, 401, 439, 439, 445, 445, 445, 445, 452, 452, 459, 459, 464, 464, 497, 497, 504, 504, 514, 514, 542, 542, 547, 547, 573, 573, 601, 601, 637, 637, 664, 664, 676, 676, 698, 698, 701, 701, 719, 719, 731, 731, 766, 766, 780, 780, 790, 790, 798, 798, 825, 825, 830, 830, 850, 850, 878, 878, 901, 901, 939, 939, 954, 954, 956, 956, 972, 972, 987, 987, 991, 991, 992, 992, 1001, 1001, 1031, 1031, 1041, 1041, 1051, 1051, 1064, 1064], "q = (1/2, 1/2, 1/2)": [66, 66, 66, 66, 80, 80, 80, 80, 97, 97, 97, 97, 143, 143, 143, 143, 153, 153, 153, 153, 173, 173, 173, 173, 210, 210, 210, 210, 224, 224, 224, 224, 253, 253, 253, 253, 260, 260, 260, 260, 312, 312, 312, 312, 322, 322, 322, 322, 343, 343, 343, 343, 366, 366, 366, 366, 396, 396, 396, 396, 418, 418, 418, 418, 436, 436, 436, 436, 463, 463, 463, 463, 476, 476, 476, 476, 507, 507, 507, 507, 561, 561, 561, 561, 577, 577, 577, 577, 654, 654, 654, 654, 688, 688, 688, 688, 706, 706, 706, 706, 746, 746, 746, 746, 780, 780, 780, 780, 818, 818, 818, 818, 840, 840, 840, 840, 890, 890, 890, 890, 945, 945, 945, 945, 964, 964, 964, 964, 991, 991, 991, 991, 996, 996, 996, 996, 1040, 1040, 1040, 1040, 1055, 1055, 1055, 1055], "q = (1/2, 0, 1/2)": [67, 67, 67, 67, 77, 77, 80, 80, 96, 96, 97, 97, 135, 135, 142, 142, 147, 147, 171, 171, 174, 174, 185, 185, 198, 198, 208, 208, 228, 228, 230, 230, 236, 236, 237, 237, 259, 259, 300, 300, 305, 305, 311, 311, 326, 326, 327, 327, 340, 340, 344, 344, 345, 345, 358, 358, 387, 387, 412, 412, 424, 424, 428, 428, 428, 428, 446, 446, 452, 452, 463, 463, 472, 472, 493, 493, 499, 499, 504, 504, 555, 555, 565, 565, 578, 578, 579, 579, 654, 654, 656, 656, 677, 677, 699, 699, 702, 702, 714, 714, 738, 738, 745, 745, 780, 780, 792, 792, 805, 805, 820, 820, 836, 836, 850, 850, 880, 880, 899, 899, 942, 942, 951, 951, 954, 954, 970, 970, 988, 988, 991, 991, 997, 997, 1000, 1000, 1036, 1036, 1044, 1044, 1049, 1049, 1059, 1059]}, "dispersion_cm-1": {"(ζ, 0, 0)": {"ζ = 0": [0, 0, 0, 62, 68, 72, 73, 78, 82, 93, 93, 101, 105, 110, 111, 117, 122, "…", 1021, 1056, 1082, 1107, 1111], "ζ = 1/4*": [34, 34, 57, 63, 70, 73, 75, 76, 84, 92, 93, 96, 103, 110, 120, "…", 1039, 1047, 1078, 1108, 1111], "ζ = 1/2": [57, 57, 61, 61, 73, 73, 84, 84, 88, 88, 95, 95, 101, 101, 110, 110, 128, 128, 156, 156, 158, 158, 176, 176, 177, 177, 181, 181, 188, 188, "…", 989, 989, 996, 996, 1031, 1031, 1063, 1063, 1109, 1109]}, "(0, ζ, 0)": {"ζ = 0": [0, 0, 0, 62, 68, 72, 73, 77, 82, 93, 101, 105, 105, 110, 111, 117, 120, "…", 1021, 1056, 1064, 1082, 1111], "ζ = 1/4*": [26, 29, 44, 64, 66, 67, 73, 77, 80, 93, 96, 102, 105, 110, 112, "…", 1016, 1057, 1063, 1088, 1108], "ζ = 1/2": [51, 51, 53, 53, 69, 69, 77, 77, 79, 79, 96, 96, 106, 106, 110, 110, 116, 116, 140, 140, 160, 160, 165, 165, 178, 178, 198, 198, 199, 199, "…", 1003, 1003, 1006, 1006, 1010, 1010, 1060, 1060, 1099, 1099]}, "(0, 0, ζ)": {"ζ = 0": [0, 0, 0, 62, 68, 72, 73, 77, 82, 93, 99, 101, 105, 105, 111, 117, 122, "…", 1021, 1055, 1056, 1082, 1124], "ζ = 1/4*": [56, 63, 65, 71, 73, 79, 83, 86, 87, 88, 96, 97, 101, 117, 135, "…", 1029, 1036, 1051, 1074, 1102], "ζ = 1/2": [66, 66, 68, 68, 78, 78, 78, 78, 88, 88, 108, 108, 129, 129, 133, 133, 159, 159, 162, 162, 173, 173, 185, 185, 197, 197, 203, 203, 208, 208, "…", 1001, 1001, 1031, 1031, 1041, 1041, 1051, 1051, 1064, 1064]}}, "density_of_states": {"bin_width_cm-1": 100, "percent_of_modes": [8, 11, 10, 12, 11, 8, 7, 9, 7, 12, 6, 0]}, "mean_frequency_cm-1": 525, "mean_frequency_by_element_cm-1": {"Ba": 86, "Be": 674, "Si": 600, "O": 524}, "debye_temperature_of_the_mean_frequency_K": 1008, "widest_gap_cm-1": 25, "branch_groups": [{"branches": 116, "range_cm-1": [0, 852], "kinetic_energy_percent": {"O": 57, "Be": 19, "Si": 14, "Ba": 10}}, {"branches": 28, "range_cm-1": [877, 1124], "kinetic_energy_percent": {"O": 65, "Si": 28}}], "zero_point_energy_meV_per_atom": 97.7, "vibrational_free_energy_meV_per_atom": {"50 K": 98, "100 K": 96, "200 K": 90, "298 K": 78, "600 K": 12, "1000 K": -126}, "vibrational_entropy_J_per_K_mol_atoms": {"50 K": 1.0, "100 K": 3.5, "200 K": 9.1, "298 K": 14.3, "600 K": 27.2, "1000 K": 38.7}, "isochoric_heat_capacity_J_per_K_mol_atoms": {"50 K": 2.2, "100 K": 5.4, "200 K": 11.0, "298 K": 15.2, "600 K": 21.3, "1000 K": 23.5}, "isochoric_specific_heat_at_298_K_J_per_g_K": 0.563, "mean_on_site_force_constant_N_per_m": {"Ba": 74, "Be": 261, "Si": 771, "O": 340}, "rms_displacement_along_one_axis_at_298_K_Å": {"Ba": 0.094, "Be": 0.074, "Si": 0.061, "O": 0.08}, "rms_displacement_along_one_axis_at_0_K_Å": {"Ba": 0.039, "Be": 0.058, "Si": 0.04, "O": 0.055}, "rms_displacement_by_axis_at_298_K_Å": {"Ba": {"a": 0.089, "b": 0.105, "c": 0.087}, "Be": {"a": 0.074, "b": 0.074, "c": 0.072}, "Si": {"a": 0.061, "b": 0.06, "c": 0.062}, "O": {"a": 0.081, "b": 0.078, "c": 0.08}}}, "ground_state": {"method": "r²SCAN", "program": "dft", "energy_above_hull_meV_per_atom": 0, "magnetic_order": "none"}, "notes_on_the_results": {"notes": ["The zone's boundary is listed only where a wave doubles the cell. The softest mode there has 63% of its kinetic energy on Ba, 23% on O and 11% on Si, and moves the atoms mostly along c. Ba moves furthest."]}, "run_times": {"this_property": ["r²SCAN single point, 168 runs: from 11 s (48 atoms, 32 k-points) to 2.3 min (96 atoms, 16 k-points) on 16 vCPUs, summing to 1.9 h.", "r²SCAN DFPT permittivity and Born charges with their ground state (48 atoms, 16 k-points, further k-points of its own for the field's response): 54 s on 16 vCPUs (Intel Xeon).", "phonopy, phonon spectrum and thermal properties from given force constants (48 atoms): 8 s on 4 vCPUs (AMD EPYC).", "phonopy, phonon density of states from given force constants (48 atoms): 3 s on 4 vCPUs (AMD EPYC).", "phonopy, phonon dispersion from given force constants (48 atoms): 2 s on 4 vCPUs (AMD EPYC).", "Together these used 31 vCPU-hours."]}}